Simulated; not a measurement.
{"property": "capture of carriers at a defect's level", "host": "wurtzite AlN", "formula": "AlN", "space_group": "P6_3mc", "defect": "Ga on a site of Al next to Ge on a site of Al", "symbol": "Ga_Al–Ge_Al", "level": "(0/-1)", "series": ["Capture at the levels of Ga_Al–Ge_Al in wurtzite AlN", "Capture at the (0/-1) level of Ga_Al in wurtzite AlN, alone and with a neighbouring defect", "Capture at the (0/-1) level of Ge_Al in wurtzite AlN, alone and with a neighbouring defect"], "method": "Every value is calculated by DFT, and not measured, in our plane-wave PAW DFT code. Each is under its method's name: the screened hybrid HSE06; DD-r²SCAN, which is r²SCAN with a share of 1/ε∞ = 0.236 of unscreened exact exchange; the middle-range hybrid HISS; or plain r²SCAN, whose gap is too narrow. The cell has 160 sites, on r²SCAN's lattice, with one mean-value k-point and smooth cutoffs centred on 480 eV (HSE06 and HISS) and 510 eV (DD-r²SCAN and r²SCAN). Each charge's start came from a search of many sites, shapes and spins in r²SCAN and HSE06, on an earlier build. HSE06 relaxed those starts. To find two states that a downhill path joins, one charge's structure is then given the other charge and relaxed. Each method relaxed both states at those spins, and followed each along the line through the minima, with closed shells kept unpolarised. Lower electronic states were searched for at both minima's structures, and not at the other points. The points take a looser SCF tolerance than the default, which moved a test's energy by under 0.2 meV. Where the carrier leaves its orbital on the defect, the difference of the two curves is extended as a straight line. Levels have Kumagai and Oba's correction (Phys. Rev. B 89, 195205), and count from that method's own band edges. The ions beyond the cell are added, as a second vibration that a point charge displaces, to the relaxation energies, Huang–Rhys factors, light, barriers and cross-sections. Cross-sections follow Alkauskas, Yan and Van de Walle (Phys. Rev. B 90, 075202), on each method's anharmonic curves. All take HSE06's electron–phonon coupling with the bands within 26 meV of the edge, uncorrected for the cell's charge, and a point charge's Sommerfeld factor at HSE06's harmonic mean mass. That analysis is by our own code. There is no spin–orbit coupling, dispersion term, vibrational entropy or narrowing of the gap by vibrations.", "lab_check": {"result": "This kind missed most of the marks that were set before it was compared with measurements. Only its levels passed. The figures are HSE06's, mostly for Si, Ge and GaN, and no gate oxide or silicon nitride was checked.", "levels": "Passed in HSE06 and DD-r²SCAN, and missed in the other two. 55 of 57 were found, and missed by 0.13 eV on average (10% of the gap), and by up to 0.67. DD-r²SCAN's missed by 0.13, HISS's by 0.18 and r²SCAN's by 0.28. Differences within a host missed by 0.14 eV, which is 90% of their mean size, though those over 0.2 eV had the right sign in 93% of pairs. The only three in oxides (Ga₂O₃ and ZnO) were all about 0.4 eV too shallow (34 to 71% of their depth). HSE06's gaps of GaN and AlN are 8% too narrow, and the other hybrids' 5 to 16% too wide. Oxides' gaps may be further off.", "relaxation_energies": "Missed. 20 were too large by 0.17 eV on average (53% of the measured mean), as an offset and not a factor, and the other hybrids' were larger still. In GaN about 0.07 eV of that comes from how the measured ones are defined. Changes within a host were good to 28%, and those over 0.1 eV had the right sign in 96% of pairs. Ten phonon energies were 37% too low, largely as they leave out the ions beyond the cell.", "light": "Missed. All 16 energies were too low, by 0.45 eV on average (17%; DD-r²SCAN's missed by 12% and HISS's by 11%) and by up to 1.3 in ZnO, though changes over 0.2 eV within a host all had the right sign. Ten widths in GaN were within 11% on average, but their order was unreliable.", "cross_sections": "Missed badly. 30 of 44 got a value. The 16 that release under three times their relaxation energy were off by a median factor of 10, and by up to 10⁵. The other 14 were off by a median factor of about 6,000, and by up to 10¹⁰ or more, nearly all too low, as were all 7 at attractive centres.", "barriers": "Missed. The cross-sections' own had a value for only 11, which missed by 0.02 eV on average, or as much as their size. Of the 16 classical barriers on the curves, 8 were under 0.1 eV, and the rest were 0.12 to 2.3 eV. So a high barrier or a small cross-section here doesn't show that the real capture is slow."}, "known_error": "A random sample, of 69 levels of 25 defects, was repeated in HSE06 in a cell about twice as large, at one k-point. In gaps over 2 eV the levels moved by 0.3% of the gap on average, the relaxation energies by 1.5% of their mean and the barriers by 5% of theirs. In narrower gaps those were 1.3%, 7% and 27%, the last mostly in a few cases. Cross-sections typically moved under twofold, but at worst by over 10⁵ (in Ge). By the later, fuller set of those repeats, about one in nine distances between the minima, and one in seven Huang–Rhys factors, moved by 10% or more. Searching 26 crossings in all coordinates changed their barriers by about 20% of their mean, and lowered 5 by over 0.1 eV. In a small cell, VASP's HSE06 repeated 172 sums of the two relaxation energies to 0.3% of their mean in the wider gaps, and to 0.5% in the narrower. In one more it ended in another electronic state, and was 55% higher. A barrier that rests on an extended curve is rough. Searching 61 defects again, with three times the random moves, found a lower state at 7 of their 183 stable charges (4%).", "definitions": "Q is the mass-weighted distance along the straight line from the higher charge's minimum (x = 0) to the lower's (x = 1). A charge's relaxation energy is its energy at the other's structure above its own minimum. Its phonon energy is from the cell's curvature along Q about that minimum, and its Huang–Rhys factor counts the phonons in its relaxation. A barrier on the curves is the least classical energy at which the two states meet, with the carrier at its band's edge. Tunnelling or a crossing off the line can make a real activation energy far lower, and a repulsive centre's field adds to it. Marcus's is (released − λ)²/4λ, for the mean relaxation energy λ, where the two are within twofold. A capture is inverted if it releases more than the final charge's relaxation energy. Light's energies are vertical ones, between the level and that band's edge. They're given where they lie in the gap and both charges keep the carrier on the defect, and don't show that it glows. A width is at half height, for a Gaussian. It takes one vibration along the line for all those in the cell, and so is narrower than they would give wherever soft and stiff ones both take part. A cross-section is for direct capture by many phonons alone, into one final structure, and is the coefficient over √(3kT/m), with the density-of-states mass. It leaves out capture through excited or hydrogen-like states, other vibrations, Auger capture and light, so a real one can be far larger. The carrier is taken to be in its band, though many oxides trap holes by themselves. A host's atom between the sites, with an empty site beside it, has sometimes just swung aside by about 1 Å, with its bonds whole. A small v is a vacancy.", "notes_with_values_in_HSE06_unless_they_name_another_method": ["Some of these results are doubtful; see the notes after them."], "band_gap_eV": {"HSE06": 5.59, "DD-r²SCAN": 6.65, "HISS": 6.62, "r²SCAN": 4.91}, "level_above_valence_band_eV": {"HSE06": 4.27, "DD-r²SCAN": 4.83, "HISS": 4.75, "r²SCAN": 3.74}, "distance_between_the_minima_u½Å": {"HSE06": 4.05, "DD-r²SCAN": 4.16, "HISS": 4.2, "r²SCAN": 3.9}, "longest_move_of_an_atom_Å": {"HSE06": 0.76, "DD-r²SCAN": 0.77, "HISS": 0.78, "r²SCAN": 0.73}, "part_of_each_relaxation_energy_from_ions_beyond_the_cell_eV": 0.2, "states": [{"charge": 0, "net_spin_μB": 1, "structure_in_HSE06": "One Ga lies on a 4-fold site of Al, with 4 N at 1.94 to 1.96 Å. One Ge lies on a 4-fold site of Al, with 4 N at 1.97 to 2.00 Å. Those two atoms are 2.95 Å apart.", "relaxation_energy_eV": {"HSE06": 1.39, "DD-r²SCAN": 1.41, "HISS": 1.44, "r²SCAN": 1.33}, "phonon_energy_meV": {"HSE06": 38, "DD-r²SCAN": 39, "HISS": 40, "r²SCAN": 36}, "Huang_Rhys_factor": {"HSE06": 33.0, "DD-r²SCAN": 33.0, "HISS": 33.0, "r²SCAN": 33.0}}, {"charge": -1, "net_spin_μB": 0, "structure_in_HSE06": "One Ga lies on a 4-fold site of Al, with 4 N at 1.94 to 1.95 Å. One Ge lies on a 4-fold site of Al, with 3 N at 1.99 to 2.01 Å. Those two atoms are 3.09 Å apart. Of the host's other atoms, these have drawn together: Al–N from 3.08 to 1.97 Å.", "relaxation_energy_eV": {"HSE06": 1.7, "DD-r²SCAN": 1.9, "HISS": 2.04, "r²SCAN": 1.59}, "phonon_energy_meV": {"HSE06": 54, "DD-r²SCAN": 56, "HISS": 57, "r²SCAN": 53}, "Huang_Rhys_factor": {"HSE06": 30.0, "DD-r²SCAN": 32.0, "HISS": 34.0, "r²SCAN": 28.0}}], "electron_capture": {"reaction": "Ga_Al–Ge_Al(0) + e⁻ → Ga_Al–Ge_Al(-1)", "centre": "neutral", "energy_released_eV": {"HSE06": 1.32, "DD-r²SCAN": 1.82, "HISS": 1.87, "r²SCAN": 1.17}, "barrier_on_the_curves_eV": {"HSE06": 0.06, "DD-r²SCAN": 0.0, "HISS": 0.02, "r²SCAN": 0.07}, "Marcus's_barrier_eV": {"HSE06": 0.01, "DD-r²SCAN": 0.0, "HISS": 0.0, "r²SCAN": 0.01}, "absorbed_light_that_frees_the_carrier_eV": {"HSE06": 2.71, "DD-r²SCAN": 3.23, "HISS": 3.31, "r²SCAN": 2.5}, "doubts_on_the_cross_section": "With the coupling at Ga_Al–Ge_Al(0) instead, HSE06 gives 3.6e-15 cm². A value over 1.4e-13 cm² passes what s-wave scattering allows at 300 K, so it only shows that the capture is very fast.", "direct_multiphonon_cross_section_at_300_K_cm²": {"HSE06": 4e-14, "DD-r²SCAN": 2.7e-13, "HISS": 2.2e-13, "r²SCAN": 2.5e-14}, "its_range_among_the_hybrids_in_decades": 0.8, "in_HSE06": {"coupling_eV_per_u½Å": 0.1, "coupling_taken_at": "Ga_Al–Ge_Al(-1)", "Sommerfeld_factor_at_300_K": 1.0, "coefficient_at_300_K_cm³_per_s": 8.5e-07, "cross_section_cm²": {"150 K": 3.7e-14, "450 K": 4.2e-14}, "its_activation_energy_near_300_K_eV": 0.0}}, "hole_capture": {"reaction": "Ga_Al–Ge_Al(-1) + h⁺ → Ga_Al–Ge_Al(0)", "centre": "attractive", "energy_released_eV": {"HSE06": 4.27, "DD-r²SCAN": 4.83, "HISS": 4.75, "r²SCAN": 3.74}, "barrier_on_the_curves_eV": {"HSE06": "over 2.5", "DD-r²SCAN": "over 2.5", "HISS": "over 2.5", "r²SCAN": "over 2.5"}, "Marcus's_barrier_eV": {"HSE06": 1.2, "DD-r²SCAN": 1.52, "HISS": 1.3, "r²SCAN": 0.89}, "emitted_light_eV": {"HSE06": 2.88, "DD-r²SCAN": 3.42, "HISS": 3.31, "r²SCAN": 2.41}, "its_width_at_0_K_eV": {"HSE06": 0.51, "DD-r²SCAN": 0.51, "HISS": 0.52, "r²SCAN": 0.51}, "doubts_on_the_cross_section": "In HSE06 the capture releases over three times its relaxation energy, where one vibration gives far too little, and other routes usually take over. An attractive centre often captures much faster through its hydrogen-like states.", "direct_multiphonon_cross_section_at_300_K_cm²": {"HSE06": "under 1e-24", "DD-r²SCAN": "under 1e-24", "HISS": "under 1e-24", "r²SCAN": "under 1e-24"}, "in_HSE06": {"coupling_eV_per_u½Å": 0.055, "coupling_taken_at": "Ga_Al–Ge_Al(0)", "Sommerfeld_factor_at_300_K": 16.0}}, "agreement_between_methods": {"the_level_lies": {"in the gap's upper half": "HSE06, DD-r²SCAN, HISS and r²SCAN"}, "the_lower_barrier_on_the_curves_is": {"the electron's": "HSE06, DD-r²SCAN, HISS and r²SCAN"}, "the_electron's_capture_is": {"not inverted": "HSE06, DD-r²SCAN, HISS and r²SCAN"}, "the_hole's_capture_is": {"inverted": "HSE06, DD-r²SCAN, HISS and r²SCAN"}, "range_of_λ_among_the_hybrids_as_percent_of_its_mean": 12}, "atoms_in_HSE06": {"orbital_that_takes_the_carrier": "By Löwdin's projections at x = 0.43 and one k-point, which can make like atoms differ, it has 32% on Ge1 (mostly s), 21% on N7 (mostly p), 10% on N6 (mostly p) and 10% on N2 (mostly p), and 4% on the half of the atoms that is furthest from the defect.", "bonds_and_near_distances_that_change_most_Å_from_0_to_-1": ["Al4–N7 2.934 → 1.970", "N7–Ge1 2.003 → 2.734", "Al4–N8 1.903 → 2.052", "Al2–N7 1.889 → 1.815", "Al1–N7 1.890 → 1.816", "Al3–N5 1.930 → 1.860"], "columns": "atom | place at x = 0, in Å from the defect's middle | move to x = 1, in Å | moments at x = 0 and 1, in μB | Bader charges likewise", "nearest_atoms": ["Ga1 | 1.47 -0.04 -0.03 | 0.00 -0.01 0.00 | 0.04 0.00 | 1.67 1.68", "Ge1 | -1.47 0.04 0.03 | -0.15 -0.08 0.02 | 0.26 0.00 | 1.58 1.07", "N1 | 1.48 1.79 -0.65 | -0.01 0.00 0.01 | 0.01 0.00 | -2.29 -2.29", "N2 | -0.03 -1.07 -0.73 | -0.03 0.09 -0.03 | 0.14 0.00 | -2.05 -2.08", "N3 | 3.09 -0.96 -0.64 | -0.01 0.01 -0.01 | 0.00 0.00 | -2.29 -2.29", "N4 | 1.48 -0.05 1.93 | -0.01 0.00 0.00 | 0.01 0.00 | -2.29 -2.29", "N5 | -3.09 -0.89 -0.59 | -0.13 -0.08 -0.14 | 0.00 0.00 | -2.24 -2.28", "N6 | -1.69 1.88 -0.71 | 0.07 -0.07 -0.03 | 0.14 0.00 | -2.24 -2.28", "N7 | -1.66 -0.06 2.02 | 0.04 0.03 0.76 | 0.12 0.00 | -2.25 -2.48", "Al1 | -1.63 1.76 2.50 | 0.01 0.00 0.10 | 0.01 0.00 | 2.48 2.48", "Al2 | -0.07 -0.95 2.51 | 0.01 0.01 0.10 | 0.01 0.00 | 2.48 2.48", "Al3 | -3.14 -0.92 -2.52 | -0.03 -0.02 -0.07 | 0.00 0.00 | 2.48 2.48", "Al4 | -1.63 -0.04 4.95 | 0.01 0.01 -0.21 | 0.01 0.00 | 2.48 2.50", "N8 | -1.63 -0.04 6.85 | 0.01 0.00 -0.06 | 0.00 0.00 | -2.48 -2.47"]}, "curves_in_HSE06": {"columns": "x | Q in u½Å | the cell's energy in eV above its own minimum, of Ga_Al–Ge_Al(0) | of Ga_Al–Ge_Al(-1). Brackets mark a point that the curve leaves out, as one charge's electrons are changing their state there or before it, and a dash one that wasn't obtained.", "points": ["-0.62 | -2.53 | 2.662 | 4.560", "-0.50 | -2.03 | 1.446 | 3.324", "-0.36 | -1.47 | 0.621 | 2.452", "-0.29 | -1.17 | 0.351 | 2.144", "0.00 | 0.00 | 0.000 | 1.505", "0.14 | 0.58 | 0.040 | 1.302", "0.29 | 1.16 | 0.123 | 1.081", "0.43 | 1.74 | 0.229 | 0.826", "0.57 | 2.31 | 0.366 | 0.553", "0.71 | 2.89 | 0.552 | 0.293", "0.86 | 3.47 | 0.811 | 0.088", "1.00 | 4.05 | 1.189 | 0.000", "1.19 | 4.82 | 2.027 | 0.251", "1.28 | 5.19 | 2.682 | 0.645", "1.39 | 5.62 | 3.773 | 1.463", "1.48 | 6.00 | 5.200 | 2.676"]}, "host_crystal": {"primitive_cell_Å": ["3.1071 0.0000 0.0000", "-1.5536 2.6908 0.0000", "0.0000 0.0000 4.9789"], "supercell_matrix": [[-4, 0, 0], [1, -2, 2], [2, 5, 0]], "nearest_image_Å": 12.4, "means_over_directions_in_r²SCAN": {"optical_permittivity": 4.24, "static_permittivity": 8.23, "mean_longitudinal_optical_phonon_meV": 113}, "masses_of_one_band_and_valley_in_HSE06": {"electron": {"density_of_states": 0.3, "harmonic_mean": 0.3}, "hole": {"density_of_states": 1.6, "harmonic_mean": 0.64}}}, "notes_on_the_results": {"notes_with_values_in_HSE06_unless_they_name_another_method": ["This Ga_Al–Ge_Al(0) lies 0.03 eV above the lowest that was found at that charge. The level between the two charges' lowest states is at 4.30 eV from the valence band's edge.", "Ga_Al–Ge_Al(0) is never the lowest charge (a negative U), by at least 0.46 eV: +1 and -1 are equal at 4.76 eV from the valence band's edge.", "In HSE06 and r²SCAN the bound on the hole's barrier holds only on this straight line. Two parabolas with the mean relaxation energy would cross at under half that height, so a bent path may be far lower.", "In HSE06, DD-r²SCAN, HISS and r²SCAN an atom moves by over 0.6 Å, so one straight vibration describes the change only roughly."]}, "run_times": ["HSE06 relaxation and search for lower electronic states in our DFT code, 3 runs (160 atoms): 20 to 29 s each on one H100.", "HSE06 in our DFT code: both charges' relaxations, the points of both curves, and the searches for lower electronic states (160 atoms): 137 s on one H100.", "HSE06 relaxation of the perfect supercell, and band edges in the primitive cell, in our DFT code (160 atoms): 16 s on one H200.", "HSE06 electron–phonon couplings with the band edges in our DFT code (160 atoms): 93 s on one H100.", "DD-r²SCAN in our DFT code: both charges' relaxations, the points of both curves, and the searches for lower electronic states (160 atoms): 175 s on one H100.", "DD-r²SCAN relaxation of the perfect supercell, and band edges in the primitive cell, in our DFT code (160 atoms): 17 s on one H200.", "HISS in our DFT code: both charges' relaxations, the points of both curves, and the searches for lower electronic states (160 atoms): 276 s on one H100.", "HISS relaxation of the perfect supercell, and band edges in the primitive cell, in our DFT code (160 atoms): 34 s on one H200.", "r²SCAN in our DFT code: both charges' relaxations, the points of both curves, and the searches for lower electronic states (160 atoms): 513 s on 32 vCPUs (Intel Xeon 6975P-C).", "r²SCAN relaxation of the perfect supercell, and band edges in the primitive cell, in our DFT code (160 atoms): 12 s on one H200."]}